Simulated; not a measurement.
{"stack_from_the_bottom_up": "Cu(111) | Ir(111)", "subject": "The electrical resistance and the adhesion of a clean, sharp join of two conductors, as at the floor of a via in a chip's wiring.", "series": ["Joins of Cu(111) and Ir(111) (what changes is the share of the two first planes' atoms that have changed places)", "Sharp joins of Cu and Ir (what changes is their faces or their orientation, and with those the strains of the match)", "Sharp joins with Cu(111) (what changes is the other conductor, and with it the match of the lattices)", "Sharp joins with Ir(111) (what changes is the other conductor, and with it the match of the lattices)"], "method": {"structure": "Plane-wave PAW r²SCAN in our DFT code, at 0 K, with a smooth cutoff centred on 570 eV and no spin–orbit coupling. The slab has 124 atoms and 74 Å², with vacuum beyond it and a dipole correction. Its crystals share one plane lattice, at which each bulk was relaxed along the normal. Each lead's outer planes keep that bulk's spacing, and the upper ones move as one block. The rest was relaxed with 12 k-points in the plane and 0.2 eV of Gaussian smearing, without spin.", "search": "The learned potentials PET-MAD-XS and PET-MAD proposed forms, in 360 relaxations and short anneals. Those varied each crystal's translation and twin, and the number of each lead's atoms at its face (by whole formula units), which come from or go to its bulk. 2 of 2 independent searches ended within 0.01 J/m² of PET-MAD's lowest. r²SCAN relaxed 6 forms, and the lowest that kept both leads' crystals whole is given, whose start PET-MAD had put 0.03 J/m² over its own. The faces, their terminations and orientation, and the repeat were chosen, and not searched. The interfaces were kept sharp, so mixing and reaction weren't tried.", "resistance": "Landauer transmission at zero bias between two semi-infinite perfect crystals, from plane-wave PAW DFT in our DFT code, in r²SCAN, PBEsol, LAK (the meta-GGA of Lebeda, Aschebrock and Kümmel) and PBEsol+SOC (with spin–orbit coupling), all on one structure. The junction's potential comes from a slab of 249 atoms, with about 15 Å or more of each crystal, k-points that span 38 Å or more, a Gaussian smearing of 0.1 eV and no search for lower electronic states. Each crystal's potential comes from a bulk run of its own. The plane waves fade out smoothly around 570 eV in r²SCAN, 360 eV in PBEsol, 570 eV in LAK and 360 eV in PBEsol+SOC. The conductance per area, G, is averaged over the electrons' energies at 300 K, with the atoms at rest, and is summed over 74 inequivalent k-points in r²SCAN, on a fixed mesh of 12×12. With G₁ and G₂ the perfect crystals' ballistic conductances, the specific resistance is 1/G − (1/G₁ + 1/G₂)/2, a formula that takes the arriving electrons' directions to be randomised. 1 fΩ m² is 10⁻¹⁵ Ω m².", "adhesion": "The work of adhesion parts two materials. A bare lead is left with a perfect, pure face, for which any atoms come from or go to its bulk. Each half keeps the stack's plane lattice, and was shaken and relaxed by r²SCAN, with no search for reconstructions. The energies are single points with 24 k-points and 0.15 eV of smearing, extrapolated to none, each with a search for lower electronic states, which tries other magnetic orders in r²SCAN only. PBEsol and RPBE use r²SCAN's structures, scaled evenly to their own mean volume of the two leads."}, "checks_and_errors": {"resistance": "This method missed its lab check. On sharp joins of 27 pairs of elemental metals, the main method differed from the resistances measured in cold, mostly sputtered multilayers by a factor of 1.8 on average, with 16 too high, and several off by over threefold. A magnet counted by a quarter of the sum of its two spins' resistances. Without the 4 pairs that mix most in those samples the mean factor was 1.6. Where two pairs' measurements differ by over 75%, it ordered them rightly 83% of the time. Through a layer of h-BN it was many orders of magnitude under the one measurement, whose transferred sheet may not have been in clean contact. We found no usable measurement for a conducting liner, a residue or a compound's join. As a second code, SIESTA with TBtrans repeated 88 of our smaller junctions in PBEsol, on the same structures and by the same formula. Of those, 53 had a liner or residue, and 81 were drawn at random. It gave no result on 2 more. It hadn't finished 2 more. Our DFT code's whole resistance differed from SIESTA's by a median 1.9%, and by at most 17%.", "adhesion": "Works of adhesion missed our lab check, on 12 similar pairs, nearly all with Cu. Clean cells at 0 K differed from the measurements, most of which were made hot, by 99% of their size on average (10 too high).", "our_tests_of_these_stacks": "In 12 stacks, longer leads with refined k-points moved the resistance by under 4%, but by 9% through graphene. In eight, denser k-points moved the work by under 1%. Relaxing 4 Å more of each lead moved the work by up to 3%, and the resistance by up to 4% in six joins and by 5, 9 and 21% through three crystalline films. In 12 joins drawn at random, a search of twice the effort from another seed found a form over 0.01 J/m² lower once, by 0.02 J/m². Another orientation can change both values far more.", "limits": "A real join is often rough, mixed or contaminated. A small repeat has no widely spaced misfit dislocations, and fixes the crystals' orientation and strain."}, "layers_in_r²SCAN": {"lower Cu": {"crystal": "fcc", "surface_cells": 13, "principal_strains_in_the_plane_percent": [1.7, 1.7], "strain_along_the_normal_percent": -1.2}, "upper Ir": {"crystal": "fcc", "surface_cells": 12, "principal_strains_in_the_plane_percent": [-1.6, -1.6], "strain_along_the_normal_percent": 0.8, "least_angle_between_its_closest_rows_and_those_of_the_crystal_below_deg": 16}, "atoms_added_to_the_lower_and_the_upper_lead's_perfect_face": [-1, 0]}, "resistance": {"by_method": {"r²SCAN": {"specific_resistance_fOhm_m2": 0.486, "conductance_per_fOhm_m2": 0.8395, "perfect_crystal's_ballistic_conductance_per_fOhm_m2": {"lower Cu": 1.11, "upper Ir": 1.96}, "percent_of_channels_reflected": {"lower Cu": 24.4, "upper Ir": 57.1}, "percent_that_must_reflect_for_want_of_a_channel_at_the_same_wavevector_of_this_cell": {"lower Cu": 0.0, "upper Ir": 43.0}, "change_in_the_resistance_on_every_other_k_point_percent": -0.9}, "PBEsol": {"specific_resistance_fOhm_m2": 0.488, "conductance_per_fOhm_m2": 0.84, "perfect_crystal's_ballistic_conductance_per_fOhm_m2": {"lower Cu": 1.11, "upper Ir": 1.99}, "percent_of_channels_reflected": {"lower Cu": 24.3, "upper Ir": 57.7}, "percent_that_must_reflect_for_want_of_a_channel_at_the_same_wavevector_of_this_cell": {"lower Cu": 0.0, "upper Ir": 44.0}, "change_in_the_resistance_on_every_other_k_point_percent": -2.2}, "LAK": {"specific_resistance_fOhm_m2": 0.503, "conductance_per_fOhm_m2": 0.8241, "perfect_crystal's_ballistic_conductance_per_fOhm_m2": {"lower Cu": 1.11, "upper Ir": 1.92}, "percent_of_channels_reflected": {"lower Cu": 25.8, "upper Ir": 57.1}, "percent_that_must_reflect_for_want_of_a_channel_at_the_same_wavevector_of_this_cell": {"lower Cu": 0.0, "upper Ir": 42.0}, "change_in_the_resistance_on_every_other_k_point_percent": -1.2}, "PBEsol+SOC": {"specific_resistance_fOhm_m2": 0.496, "conductance_per_fOhm_m2": 0.824, "perfect_crystal's_ballistic_conductance_per_fOhm_m2": {"lower Cu": 1.11, "upper Ir": 1.87}, "percent_of_channels_reflected": {"lower Cu": 25.7, "upper Ir": 56.0}, "percent_that_must_reflect_for_want_of_a_channel_at_the_same_wavevector_of_this_cell": {"lower Cu": 0.0, "upper Ir": 41.0}, "change_in_the_resistance_on_every_other_k_point_percent": 0.4}}, "range_across_methods_as_percent_of_their_mean": 3.5, "what_it_adds_to_a_via_of_10_by_10_nm_in_r²SCAN_ohm": 4.86, "specific_resistance_if_the_join_scattered_every_electron_at_random_from_r²SCAN's_leads_fOhm_m2": 0.705}, "adhesion": {"lower Cu | upper Ir": {"work_of_adhesion_J_m2": {"r²SCAN": 3.39, "PBEsol": 3.57, "RPBE": 2.62}, "work_functions_of_the_parted_faces_in_r²SCAN_eV": {"lower half": 4.77, "upper half": 5.59}}}, "other_low_forms": [{"r²SCAN_energy_over_the_given_form_J_m2": 0.011, "atoms_added_to_the_lower_and_the_upper_lead's_perfect_face": [0, 0], "r²SCAN_specific_resistance_fOhm_m2": 0.52}], "bonds_and_charges_in_r²SCAN": {"lower Cu | upper Ir": {"spacing_of_the_two_first_layers_A": 2.14, "their_ranges_of_heights_A": [0.04, 0.02], "pairs_of_the_two_materials": {"Cu-Ir": {"shortest_A": 2.55, "within_3.28_A": {"per_nm2": 48.4, "mean_A": 2.64}}}, "atoms_at_the_interface": {"lower Cu": {"Cu": {"atoms": 12, "mean_bader_charge_e": 0.14}}, "upper Ir": {"Ir": {"atoms": 12, "mean_bader_charge_e": -0.15}}}}, "the leads' deeper relaxed planes": {"lower Cu": {"Cu": {"atoms": 26, "mean_bader_charge_e": 0.0}}, "upper Ir": {"Ir": {"atoms": 24, "mean_bader_charge_e": 0.01}}}, "net_bader_charge_e_per_nm2": {"lower Cu": 2.1, "upper Ir": -2.1}}, "structure": {"about": "The relaxed slab. Its first 26 atoms and its next 24 are perfect crystal, which the lower and the upper lead continue.", "cell_A": [[9.2675, 0.0, 0.0], [-4.6338, 8.0259, 0.0], [0.0, 0.0, 33.0]], "atoms_A": [["Cu", 4.99, 4.116, 8.54], ["Cu", 4.277, 6.585, 8.54], ["Cu", 8.198, 1.029, 8.54], ["Cu", -1.782, 3.498, 8.54], ["Cu", -2.495, 5.968, 8.54], ["Cu", 1.426, 0.412, 8.54], ["Cu", 0.713, 2.881, 8.54], ["Cu", 0.0, 5.351, 8.54], ["Cu", -0.713, 7.82, 8.54], ["Cu", 3.208, 2.264, 8.54], ["Cu", 2.495, 4.733, 8.54], ["Cu", 1.782, 7.203, 8.54], ["Cu", 5.703, 1.646, 8.54], ["Cu", 3.921, 5.145, 6.5], ["Cu", 3.208, 7.614, 6.5], ["Cu", 7.129, 2.058, 6.5], ["Cu", 6.416, 4.527, 6.5], ["Cu", -3.564, 6.997, 6.5], ["Cu", 0.356, 1.441, 6.5], ["Cu", -0.356, 3.91, 6.5], ["Cu", -1.069, 6.38, 6.5], ["Cu", 2.852, 0.823, 6.5], ["Cu", 2.139, 3.293, 6.5], ["Cu", 1.426, 5.762, 6.5], ["Cu", 5.347, 0.206, 6.5], ["Cu", 4.634, 2.675, 6.5], ["Ir", 4.343, 1.828, 23.546], ["Ir", 2.026, 3.166, 23.546], ["Ir", -0.291, 4.504, 23.546], ["Ir", -2.608, 5.841, 23.546], ["Ir", 4.343, 7.179, 23.546], ["Ir", 6.659, 0.491, 23.546], ["Ir", 6.659, 3.166, 23.546], ["Ir", 4.343, 4.504, 23.546], ["Ir", 2.026, 5.841, 23.546], ["Ir", -0.291, 7.179, 23.546], ["Ir", 2.026, 0.491, 23.546], ["Ir", -0.291, 1.828, 23.546], ["Ir", 5.887, 1.828, 25.784], ["Ir", 3.57, 3.166, 25.784], ["Ir", 1.253, 4.504, 25.784], ["Ir", -1.063, 5.841, 25.784], ["Ir", -3.38, 7.179, 25.784], ["Ir", 8.204, 0.491, 25.784], ["Ir", -1.063, 3.166, 25.784], ["Ir", 5.887, 4.504, 25.784], ["Ir", 3.57, 5.841, 25.784], ["Ir", 1.253, 7.179, 25.784], ["Ir", 3.57, 0.491, 25.784], ["Ir", 1.253, 1.828, 25.784], ["Cu", 7.004, 2.116, 12.526], ["Cu", 6.299, 4.516, 12.64], ["Cu", -3.539, 7.018, 12.651], ["Cu", 0.327, 1.544, 12.627], ["Cu", -0.41, 3.938, 12.639], ["Cu", -1.038, 6.3, 12.637], ["Cu", 2.869, 0.712, 12.636], ["Cu", 2.113, 3.265, 12.662], ["Cu", 1.536, 5.732, 12.633], ["Cu", 5.428, 0.081, 12.524], ["Cu", 4.519, 2.548, 12.597], ["Cu", 3.924, 5.147, 12.64], ["Cu", 3.306, 7.73, 12.578], ["Cu", 6.002, 3.099, 10.549], ["Cu", 5.329, 5.57, 10.58], ["Cu", 0.036, 0.018, 10.565], ["Cu", -0.724, 2.474, 10.568], ["Cu", -1.46, 4.912, 10.582], ["Cu", -2.128, 7.376, 10.578], ["Cu", 1.8, 1.839, 10.596], ["Cu", 1.06, 4.301, 10.596], ["Cu", 0.355, 6.732, 10.557], ["Cu", 4.274, 1.193, 10.558], ["Cu", 3.539, 3.708, 10.589], ["Cu", 2.86, 6.187, 10.579], ["Cu", 6.783, 0.615, 10.534], ["Ir", -0.282, 1.823, 16.868], ["Ir", 6.671, 3.162, 16.859], ["Ir", 4.34, 4.505, 16.856], ["Ir", 2.015, 5.836, 16.868], ["Ir", -0.296, 7.185, 16.855], ["Ir", 2.025, 0.496, 16.854], ["Ir", 2.026, 3.168, 16.866], ["Ir", -0.288, 4.499, 16.862], ["Ir", -2.606, 5.842, 16.849], ["Ir", 4.335, 7.172, 16.852], ["Ir", 6.655, 0.488, 16.862], ["Ir", 4.342, 1.843, 16.87], ["Ir", 1.259, 1.828, 19.087], ["Ir", -1.058, 3.165, 19.083], ["Ir", 5.892, 4.503, 19.074], ["Ir", 3.572, 5.84, 19.08], ["Ir", 1.254, 7.179, 19.081], ["Ir", 3.573, 0.493, 19.078], ["Ir", 3.573, 3.17, 19.088], ["Ir", 1.255, 4.502, 19.09], ["Ir", -1.06, 5.843, 19.076], ["Ir", -3.378, 7.179, 19.072], ["Ir", 8.207, 0.489, 19.078], ["Ir", 5.892, 1.829, 19.08], ["Ir", 2.8, 1.828, 21.326], ["Ir", 0.481, 3.165, 21.328], ["Ir", -1.835, 4.504, 21.321], ["Ir", 5.117, 5.841, 21.32], ["Ir", 2.799, 7.179, 21.323], ["Ir", 5.116, 0.491, 21.323], ["Ir", 5.117, 3.167, 21.324], ["Ir", 2.799, 4.505, 21.328], ["Ir", 0.481, 5.842, 21.325], ["Ir", -1.836, 7.179, 21.32], ["Ir", 0.482, 0.489, 21.322], ["Ir", 7.433, 1.828, 21.324], ["Cu", 5.055, 0.625, 14.745], ["Cu", 2.835, 1.932, 14.709], ["Cu", 0.532, 3.1, 14.71], ["Cu", -1.751, 4.493, 14.713], ["Cu", 5.126, 5.809, 14.708], ["Cu", 2.648, 7.09, 14.724], ["Cu", 7.548, 1.713, 14.743], ["Cu", 5.239, 3.254, 14.719], ["Cu", 2.754, 4.522, 14.71], ["Cu", 0.381, 5.856, 14.715], ["Cu", -1.876, 7.238, 14.708], ["Cu", 0.476, 0.384, 14.71]]}, "run_times": ["r²SCAN relaxation of a bulk crystal, in our DFT code, 2 runs (1 atoms): 6 s each on 8 vCPUs (AMD EPYC).", "r²SCAN relaxation of the bulk crystals on their common plane lattice, in our DFT code (1 atoms): 20 s on 8 vCPUs (AMD EPYC).", "search for the stack's forms with the learned potentials PET-MAD-XS and PET-MAD, 2 runs (125 atoms): 450 to 560 s each on 16 vCPUs (AMD EPYC, Intel Xeon).", "r²SCAN relaxation of the stack, in our DFT code, 6 runs (123 to 125 atoms): 26 to 41 s each on one H200.", "r²SCAN single point of a strained bulk crystal, in our DFT code (1 atoms): 21 s on 8 vCPUs (AMD EPYC).", "r²SCAN single point, in our DFT code, 4 runs (60 to 125 atoms): 35 to 94 s each on one H200.", "r²SCAN relaxation of one of the parted halves, in our DFT code, 2 runs (60 to 65 atoms): 12 to 15 s each on one H200.", "PBEsol relaxation of a bulk crystal, in our DFT code, 2 runs (1 atoms): 5 s each on 8 vCPUs (AMD EPYC).", "PBEsol single point, in our DFT code, 2 runs (60 to 65 atoms): 310 to 479 s each on 16 vCPUs (AMD EPYC).", "RPBE relaxation of a bulk crystal, in our DFT code, 2 runs (1 atoms): 5 s each on 8 vCPUs (AMD EPYC).", "RPBE single point, in our DFT code, 2 runs (60 to 65 atoms): 376 to 438 s each on 16 vCPUs (AMD EPYC).", "PBEsol single point, in our DFT code (124 atoms): 44 s on one H200.", "RPBE single point, in our DFT code (124 atoms): 45 s on one H200.", "PBEsol single point of a strained bulk crystal, in our DFT code (1 atoms): 12 s on 16 vCPUs (AMD EPYC).", "RPBE single point of a strained bulk crystal, in our DFT code (1 atoms): 11 s on 16 vCPUs (AMD EPYC).", "r²SCAN transmission in our DFT code, 2 runs (249 to 250 atoms): 168 to 202 s each on one H200.", "PBEsol transmission in our DFT code (249 atoms): 113 s on one H200.", "LAK transmission in our DFT code (249 atoms): 175 s on one H200.", "PBEsol+SOC transmission in our DFT code (249 atoms): 575 s on one H200."]}